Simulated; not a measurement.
{"formula": "ZrMnAs2", "space_group": "P4/nmm", "property": "band gap", "method": {"name": "HSE06, without phonons or spin–orbit coupling", "program": "dft", "known_error": "In our tests HSE06 closed several narrow gaps, of up to 0.3 eV, and an optical one of 0.75 eV. A zero can also be false where the real crystal has a lower symmetry."}, "notes": ["The run keeps the crystal's symmetry, so it could miss a gap that needs orbitals or charges to order.", "The remaining notes are on the crystal's structure and ground state.", "r²SCAN can give a metal moments that are too large, or that the real one lacks, and can choose the wrong order."], "structure": {"origin_choice": 2, "cell": {"a": 3.799, "c": 9.665}, "sites": [["Zr", "2c", 0.25, 0.25, 0.2797], ["Mn", "2a", 0.75, 0.25, 0], ["As", "2b", 0.75, 0.25, 0.5], ["As", "2c", 0.25, 0.25, 0.8204]], "relaxed_in": "r²SCAN", "starting_structure": "a calculated one from the Alexandria database"}, "values": {"band_gap_eV": 0.0}, "ground_state": {"method": "r²SCAN", "program": "dft", "energy_above_hull_meV_per_atom": 126, "band_gap_eV": 0.0, "magnetic_order": "ferromagnetic"}, "notes_on_the_results": {"notes": ["Neither spin has a gap at the Fermi level in HSE06."]}, "run_times": {"this_property": ["HSE06 single point with band energies (8 atoms, 147 k-points, bands at 9 k-points, spin-polarised): 28 s on 16 vCPUs (AMD EPYC).", "HSE06 single point (8 atoms, 147 k-points, spin-polarised): 51 s on 16 vCPUs (AMD EPYC).", "Together these used 21 vCPU-minutes."]}}